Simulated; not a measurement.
{"formula": "MnNi9Sn2", "space_group": "P4/mmm", "property": "relaxed structure and formation energy", "method": {"name": "r²SCAN", "program": "dft", "known_error": "On magnetic metals in our tests, it missed measured formation enthalpies by 0.08 eV per atom and volumes by 2% on average. Its competing phases and elements may have used any of our builds. Put on one zero, their energies agreed within 0.13 meV per atom in nine of ten, but about one magnetic run in fifty ended in another state."}, "notes": ["A learned potential took the relaxation's first steps, and DFT finished it. No distortion of lower symmetry was looked for, except any that an order of spins or orbitals brings, so the crystal may be unstable against one.", "The values with spin–orbit coupling rest on a further run, with no atom moved and the spins started along c. All the others leave it out.", "The hull is built from a list of measured and predicted phases of these elements, in the same method. Most of those were relaxed by a learned potential and then loosely by DFT, which in a few left the potential's cell as it was.", "In our tests the cohesive energies of 22 transition metals missed by 0.4 eV per atom on average, and a compound carries its elements' errors in proportion.", "The states at the Fermi level are averaged over about 0.1 eV.", "A label such as Ni1 counts that element's sites, in the structure's order.", "Our list of phases has no other structure of this formula, so none was compared.", "r²SCAN puts grey tin, the reference for Sn, about 0.1 eV per atom too far below white tin, the metal (against the real difference in Mehl et al., arXiv:2010.07168). So a metal's formation energy can be about 0.1 eV too high for each Sn atom, as our fit to measured intermetallics also finds, with a wide scatter. That changes its energy above the hull only where elemental Sn is a competing phase.", "r²SCAN can give a metal moments that are too large, or that the real one lacks, and can choose the wrong order."], "caution": "Some of these results are doubtful; see the notes after them.", "values": {"formation_energy_eV_per_atom": -0.136, "energy_above_hull_meV_per_atom": 22, "cohesive_energy_eV_per_atom": 4.44, "band_gap_eV": 0.0, "states_at_fermi_level_per_eV_per_atom": 0.64, "unenhanced_sommerfeld_coefficient_mJ_per_K2_per_mol_of_atoms": 1.51, "density_g_per_cm3": 9.36, "volume_Å3_per_atom": 12.13, "magnetic_order": "ferromagnetic", "kind_of_order_is_decided_in_this_method": false, "net_moment_μB_per_formula_unit": 6.72, "formation_energy_with_spin_orbit_eV_per_atom": -0.135, "band_gap_with_spin_orbit_eV": 0.0, "states_at_fermi_level_with_spin_orbit_per_eV_per_atom": 0.64, "dimensions_of_bonding": 3, "is_polar": false, "nearest_neighbours_Å": {"Mn–Ni": 2.5, "Ni–Ni": 2.5, "Ni–Sn": 2.59}, "neighbours": {"Mn": "12 Ni (8 at 2.50 and 4 at 2.59 Å) [cuboctahedron]", "Ni1": "8 Ni at 2.50 Å and 4 Mn at 2.59 Å [cuboctahedron]", "Ni2": "8 Ni at 2.59 Å and 4 Sn at 2.62 Å [cuboctahedron]", "Ni3": "4 Sn at 2.59 Å and 8 Ni (4 at 2.59 and 4 at 2.64 Å) [cuboctahedron]", "Ni4": "2 Mn at 2.50 Å, 8 Ni (2 at 2.50, 4 at 2.59 and 2 at 2.64 Å) and 2 Sn at 2.61 Å [cuboctahedron]", "Sn": "12 Ni (4 at 2.59, 4 at 2.61 and 4 at 2.62 Å) [cuboctahedron]"}, "shortest_distances_of_other_pairs_Å": {"Mn–Sn": 3.57, "Mn–Mn": 3.66, "Sn–Sn": 3.66}, "lowest_mixture_of_other_formulas": [{"formula": "Ni3Sn2", "space_group": "Pnma", "share_of_atoms": 0.417, "formation_energy_eV_per_atom": -0.215, "structure_is_from": "the Materials Project"}, {"formula": "MnNi3", "space_group": "Pm-3m", "share_of_atoms": 0.333, "formation_energy_eV_per_atom": -0.203, "structure_is_from": "the Materials Project"}, {"formula": "Ni", "share_of_atoms": 0.25}], "energy_above_that_mixture_meV_per_atom": 22}, "structure": {"cell": {"a": 3.656, "c": 10.89}, "sites": [["Mn", "1a", 0, 0, 0], ["Ni", "1c", 0.5, 0.5, 0], ["Ni", "2e", 0, 0.5, 0.5], ["Ni", "2h", 0.5, 0.5, 0.331], ["Ni", "4i", 0, 0.5, 0.1564], ["Sn", "2g", 0, 0, 0.3274]], "relaxed_in": "r²SCAN", "before_relaxation": {"source": "a calculated one from the Alexandria database", "space_group": "P4/mmm", "cell": {"a": 3.697, "c": 10.932}, "sites": [["Mn", "1a", 0, 0, 0], ["Ni", "1c", 0.5, 0.5, 0], ["Ni", "2e", 0, 0.5, 0.5], ["Ni", "2h", 0.5, 0.5, 0.329], ["Ni", "4i", 0, 0.5, 0.1549], ["Sn", "2g", 0, 0, 0.327]]}}, "notes_on_the_results": {"notes": ["The formation energy is relative to antiferromagnetic δ-Mn (lower in r²SCAN than its usual form), ferromagnetic fcc Ni and grey Sn.", "The relaxed crystal is itself among the listed phases, one from Alexandria.", "The magnetic order is undecided, since the lowest states are too close to rank with confidence."]}, "run_times": {"relaxation_and_ground_state": ["The learned potential PET-OMat, first guess at the structure, which DFT may not use (12 atoms): 9 s on 4 vCPUs (AMD EPYC).", "r²SCAN single point, 6 runs (12 atoms, spin-polarised): from 15 s (72 k-points) to 34 s (484 k-points, light settings) on 4 vCPUs (AMD EPYC), summing to 2.8 min.", "r²SCAN single point, 10 runs (spin-polarised): from 14 s (24 atoms, 162 k-points, light settings) to 2.0 min (48 atoms, 196 k-points) on 16 vCPUs (AMD EPYC), summing to 7.5 min.", "r²SCAN relaxation (12 atoms, 256 k-points, spin-polarised, 5 steps): 17 s on 16 vCPUs (AMD EPYC).", "r²SCAN single point with band energies (12 atoms, 784 k-points, bands at 156 k-points, spin-polarised): 27 s on 16 vCPUs (AMD EPYC).", "r²SCAN single point with density of states (12 atoms, 128 k-points, 1,024-point k-mesh for the density of states, spin-polarised): 13 s on 16 vCPUs (AMD EPYC).", "r²SCAN+SOC single point with density of states (12 atoms, 128 k-points, 1,024-point k-mesh for the density of states): 41 s on 16 vCPUs (AMD EPYC).", "Together these used 2.6 vCPU-hours."]}}